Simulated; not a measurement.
{"formula": "Sr3Ag9Zn2", "space_group": "Immm", "property": "relaxed structure and formation energy", "method": {"name": "r²SCAN", "program": "dft", "known_error": "On alloys and other crystals with few anions or none in our tests, it missed measured formation enthalpies by 0.05 eV per atom and volumes by 1.5% on average. Its competing phases and elements may have used any of our builds. Put on one zero, their energies agreed within 0.13 meV per atom in nine of ten, but about one magnetic run in fifty ended in another state."}, "notes": ["A learned potential took the relaxation's first steps, and DFT finished it. No distortion of lower symmetry was looked for, except any that an order of spins or orbitals brings, so the crystal may be unstable against one.", "The hull is built from a list of measured and predicted phases of these elements, in the same method. Most of those were relaxed by a learned potential and then loosely by DFT, which in a few left the potential's cell as it was.", "In our tests the cohesive energies of 22 transition metals missed by 0.4 eV per atom on average, and a compound carries its elements' errors in proportion.", "The states at the Fermi level are averaged over about 0.1 eV.", "A label such as Sr1 counts that element's sites, in the structure's order.", "The formation energy is relative to fcc Sr (ferromagnetic in r²SCAN, unlike the real metal; the moments lower that metal by about 8 meV per Sr atom), fcc Ag and hcp Zn.", "Our list of phases has no other structure of this formula, so none was compared."], "values": {"formation_energy_eV_per_atom": -0.19, "energy_above_hull_meV_per_atom": 40, "cohesive_energy_eV_per_atom": 2.63, "band_gap_eV": 0.0, "states_at_fermi_level_per_eV_per_atom": 0.35, "unenhanced_sommerfeld_coefficient_mJ_per_K2_per_mol_of_atoms": 0.82, "density_g_per_cm3": 7.25, "volume_Å3_per_atom": 22.31, "magnetic_order": "none", "dimensions_of_bonding": 3, "is_polar": false, "nearest_neighbours_Å": {"Ag–Zn": 2.68, "Ag–Ag": 2.74, "Sr–Ag": 3.23}, "neighbours": {"Sr1": "12 Ag (4 at 3.23 and 8 at 3.59 Å) and 4 Zn at 3.59 Å", "Sr2": "12 Ag at 3.28 to 3.62 Å and 2 Zn at 3.42 Å", "Ag1": "4 Ag at 2.74 Å, 4 Zn at 3.27 Å and 4 Sr at 3.42 Å", "Ag2": "5 Ag at 2.74 to 3.13 Å, 2 Zn at 2.79 Å and 3 Sr (1 at 3.23 and 2 at 3.36 Å)", "Ag3": "1 Zn at 2.68 Å, 4 Ag (2 at 2.79, 1 at 2.88 and 1 at 2.90 Å) and 5 Sr (2 at 3.28, 2 at 3.59 and 1 at 3.62 Å)", "Zn": "8 Ag (2 at 2.68, 4 at 2.79 and 2 at 3.27 Å) and 4 Sr (2 at 3.42 and 2 at 3.59 Å)"}, "lowest_mixture_of_other_formulas": [{"formula": "Sr2Ag6Zn3", "space_group": "R-3c", "share_of_atoms": 0.524, "formation_energy_eV_per_atom": -0.226, "structure_is_by_analogy": true}, {"formula": "SrAg5", "space_group": "P6/mmm", "share_of_atoms": 0.238, "formation_energy_eV_per_atom": -0.181, "structure_is_from": "the Materials Project"}, {"formula": "SrAg2", "space_group": "Imma", "share_of_atoms": 0.238, "formation_energy_eV_per_atom": -0.287, "structure_is_from": "the Materials Project"}], "energy_above_that_mixture_meV_per_atom": 40}, "structure": {"cell": {"a": 4.612, "b": 10.132, "c": 13.369}, "sites": [["Sr", "2a", 0, 0, 0], ["Sr", "4i", 0, 0, 0.3113], ["Ag", "2d", 0.5, 0, 0.5], ["Ag", "8l", 0, 0.2785, 0.1172], ["Ag", "8l", 0, 0.3567, 0.3246], ["Zn", "4h", 0, 0.2287, 0.5]], "relaxed_in": "r²SCAN", "before_relaxation": {"source": "a calculated one from the Alexandria database", "space_group": "Immm", "cell": {"a": 4.73, "b": 10.177, "c": 13.392}, "sites": [["Sr", "2a", 0, 0, 0], ["Sr", "4i", 0, 0, 0.3107], ["Ag", "2d", 0.5, 0, 0.5], ["Ag", "8l", 0, 0.2767, 0.118], ["Ag", "8l", 0, 0.3577, 0.3253], ["Zn", "4h", 0, 0.2249, 0.5]]}}, "notes_on_the_results": {"notes": ["No lower state came from starting with parallel spins."]}, "run_times": {"relaxation_and_ground_state": ["The learned potential PET-MAD, first guess at the structure, which DFT may not use (14 atoms): 12 s on 4 vCPUs (Intel Xeon).", "r²SCAN single point, 2 runs (14 atoms): 24 s (135 k-points, light settings) and 37 s (45 k-points, spin-polarised) on 4 vCPUs (Intel Xeon).", "r²SCAN single point, 3 runs (14 atoms): from 7 s (135 k-points, spin-polarised, light settings) to 18 s (288 k-points) on 16 vCPUs, summing to 40 s.", "r²SCAN relaxation (14 atoms, 135 k-points, 5 steps): 29 s on 16 vCPUs (Intel Xeon).", "r²SCAN single point with band energies (14 atoms, 135 k-points, bands at 148 k-points): 28 s on 16 vCPUs (Intel Xeon).", "Together these used 31 vCPU-minutes."]}}